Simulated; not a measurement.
{"formula": "Y4CPSe2", "space_group": "P2/m", "property": "Bader charges", "method": {"name": "r²SCAN, with Bader's analysis of the density", "program": "our DFT code", "known_error": "In our tests on over 100 crystals, our DFT code's and VASP's mean charges of an element differed by 0.01 e in the median, and by about 0.3 e at most, in perchlorates, where our DFT code's match a calculation with all the electrons."}, "notes": ["A Bader charge is not an oxidation state: in a salt it's usually smaller, and in an alloy it also counts how the atoms share the space.", "Our own script averages the atoms' charges, and gives any maximum of the density on a bond between two like atoms of a non-metal or metalloid to those atoms.", "Electrons between the atoms, as in an electride, count as an atom's unless the density has a maximum there."], "values": {"mean_charges_e": {"Y": 1.82, "C": -2.34, "P": -1.99, "Se": -1.47}, "mean_basin_volumes_Å3": {"Y": 15.1, "C": 22.9, "P": 29.2, "Se": 31.2}}, "structure": {"cell": {"a": 6.81, "b": 3.895, "c": 6.965, "beta": 108.73}, "sites": [["Y", "2m", 0.2397, 0, 0.7814], ["Y", "2n", 0.2205, 0.5, 0.2114], ["C", "1a", 0, 0, 0], ["P", "1e", 0.5, 0.5, 0], ["Se", "1f", 0, 0.5, 0.5], ["Se", "1g", 0.5, 0, 0.5]], "relaxed_in": "r²SCAN", "starting_structure": "a calculated one from the Alexandria database"}, "ground_state": {"method": "r²SCAN", "program": "our DFT code", "energy_above_hull_meV_per_atom": 17, "magnetic_order": "none"}, "run_times": {"this_property": ["Our DFT code, r²SCAN single point with Bader charges (8 atoms, 490 k-points): 13 s on 16 vCPUs (AMD EPYC)."]}}